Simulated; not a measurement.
{"series": "on amorphous SiO₂ with 4.1 OH per nm²: first TiL₄ binds at O–H and loses L as HL; and in this step the grafted group loses L as HL to another O–H", "what_changes": "the ligand L", "about": "These values are gathered from the members' own records, and the series may have further members that aren't given here. A pair of members is compared in the methods that have both. The methods disagree on it if two put it in opposite orders, each by more than any stated margin, and it's otherwise too close to tell if one is within that margin. Signs are counted likewise. A percentage is null where the mean size is within the margin. Agreement between methods doesn't show that they're right.", "quantities": [{"quantity": "the barrier from the lowest earlier minimum on the surface to the saddle, in eV", "methods_and_checks": ["Plane-wave PAW DFT on slabs in VASP 6.6.1, with no zero-point terms. A learned potential proposed the structures, r²SCAN+rVV10 converged them, and any other method is a single point on those. This sort of step missed our check against measurements. Against 4 measured apparent activation energies, of silanes with silica's OH and of water with Al–CH₃, with zero-point terms added, r²SCAN+rVV10 was off by 0.27 eV on average (31% of their mean size), and too low in 2. On the same structures the error was 0.26 eV (30%) in HSE06-D3(BJ), 0.28 eV (33%) in rev-vdW-DF2, 0.48 eV (56%) in RPBE. Of 5 differences over 0.3 eV between those cases, r²SCAN+rVV10 had the right sign in 3, and was off by 0.45 eV (55%) on average. One reference was measured in supercritical CO₂, and one is our slope through two measured rates. No barrier of a metal precursor, or on a nitride, was checked. As a rough test of energies, one molecule's ligand exchanges in r²SCAN+rVV10 released this share of a whole cycle's measured heat, which includes the film's condensation: 72% for Al₂O₃. These checks, and any counts of repeated searches, are from calculations in our DFT code, another code. On our DFT code's structures for 81 cases, VASP's barriers and energies differed from that code's by a mean 0.016 eV in r²SCAN+rVV10 (1.4% of their mean size), by 0.009 eV or less in HSE06-D3(BJ) and RPBE (under 1%), and by 0.031 eV in rev-vdW-DF2 (3%). In the 38 quickest of 64 cases that were repeated whole, r²SCAN+rVV10's values differed by a median 0.013 eV (1%). But three of those searches ended with another path or site, and had values up to fourfold, or 1.5 eV, apart. RPBE has no dispersion term, so can put a state that dispersion binds, as it does a large adsorbed molecule, far too high. The methods' agreement is therefore also counted without it. A value “on a cluster” is a hybrid's on the slab, corrected to the named method on a cluster that is cut from it, and so isn't independent of that hybrid's."], "members": [{"member": "NEtMe", "note": "Its own record lists a doubt. Its step draws two distant sites together, and its energies may be far lower at a closer pair. Its first exchange was kept to paired silanols, and so may be at another site than that exchange's own record has. It lies at whichever site of one amorphous patch its own search chose, so a difference from another member can be that of their sites.", "r²SCAN+rVV10": 0.23, "HSE06-D3(BJ)": 0.32, "rev-vdW-DF2": 0.29, "RPBE": 0.6, "ωB97M-V on a cluster": 0.35}, {"member": "OEt", "note": "Its own record lists a doubt. Its step draws two distant sites together, and its energies may be far lower at a closer pair. Its first exchange was kept to paired silanols, and so may be at another site than that exchange's own record has. It lies at whichever site of one amorphous patch its own search chose, so a difference from another member can be that of their sites.", "r²SCAN+rVV10": 0.58, "CCSD(T) on a cluster": 0.78, "HSE06-D3(BJ)": 0.8, "rev-vdW-DF2": 0.69, "RPBE": 1.12, "ωB97M-V on a cluster": 0.79}, {"member": "OMe", "note": "Its first exchange was kept to paired silanols, and so may be at another site than that exchange's own record has. It lies at whichever site of one amorphous patch its own search chose, so a difference from another member can be that of their sites.", "r²SCAN+rVV10": 0.13, "CCSD(T) on a cluster": 0.35, "HSE06-D3(BJ)": 0.34, "rev-vdW-DF2": 0.23, "RPBE": 0.58, "ωB97M-V on a cluster": 0.39}, {"member": "OtBu", "note": "Its first exchange was kept to paired silanols, and so may be at another site than that exchange's own record has. It lies at whichever site of one amorphous patch its own search chose, so a difference from another member can be that of their sites.", "r²SCAN+rVV10": 0.35, "HSE06-D3(BJ)": 0.57, "rev-vdW-DF2": 0.45, "RPBE": 0.9, "ωB97M-V on a cluster": 0.61}], "agreement": {"margin": 0.03, "all methods but RPBE and ωB97M-V on a cluster and CCSD(T) on a cluster": {"on_each_member's_sign": {"agree": 4, "disagree": 0}, "on_each_pair's_order": {"agree": 5, "disagree": 0, "too_close_to_tell": 1}}, "all methods": {"on_each_member's_sign": {"agree": 4, "disagree": 0}, "on_each_pair's_order": {"agree": 5, "disagree": 1}}, "HSE06-D3(BJ) against r²SCAN+rVV10": {"on_each_member's_sign": {"agree": 4, "disagree": 0}, "on_each_pair's_order": {"agree": 5, "disagree": 0, "too_close_to_tell": 1}, "mean_difference": 0.185, "mean_absolute_difference_as_percent_of_the_mean_size": 57.4, "mean_absolute_difference_in_changes_between_members_as_percent_of_their_mean_size": 27.2}, "rev-vdW-DF2 against r²SCAN+rVV10": {"on_each_member's_sign": {"agree": 4, "disagree": 0}, "on_each_pair's_order": {"agree": 6, "disagree": 0}, "mean_difference": 0.0925, "mean_absolute_difference_as_percent_of_the_mean_size": 28.7, "mean_absolute_difference_in_changes_between_members_as_percent_of_their_mean_size": 10.2}, "RPBE against r²SCAN+rVV10": {"on_each_member's_sign": {"agree": 4, "disagree": 0}, "on_each_pair's_order": {"agree": 5, "disagree": 0, "too_close_to_tell": 1}, "mean_difference": 0.478, "mean_absolute_difference_as_percent_of_the_mean_size": 148.1, "mean_absolute_difference_in_changes_between_members_as_percent_of_their_mean_size": 42.9}, "ωB97M-V on a cluster against r²SCAN+rVV10": {"on_each_member's_sign": {"agree": 4, "disagree": 0}, "on_each_pair's_order": {"agree": 5, "disagree": 1}, "mean_difference": 0.213, "mean_absolute_difference_as_percent_of_the_mean_size": 65.9, "mean_absolute_difference_in_changes_between_members_as_percent_of_their_mean_size": 32.0}, "CCSD(T) on a cluster against r²SCAN+rVV10": {"on_each_member's_sign": {"agree": 2, "disagree": 0}, "on_each_pair's_order": {"agree": 1, "disagree": 0}, "mean_difference": 0.21, "mean_absolute_difference_as_percent_of_the_mean_size": 59.2, "mean_absolute_difference_in_changes_between_members_as_percent_of_their_mean_size": 4.4}}}, {"quantity": "the largest rise on the whole way from the reactants to the products, any desorption included, in eV", "methods_and_checks": ["Plane-wave PAW DFT on slabs in VASP 6.6.1, with no zero-point terms. A learned potential proposed the structures, r²SCAN+rVV10 converged them, and any other method is a single point on those. This sort of step missed our check against measurements. Against 4 measured apparent activation energies, of silanes with silica's OH and of water with Al–CH₃, with zero-point terms added, r²SCAN+rVV10 was off by 0.27 eV on average (31% of their mean size), and too low in 2. On the same structures the error was 0.26 eV (30%) in HSE06-D3(BJ), 0.28 eV (33%) in rev-vdW-DF2, 0.48 eV (56%) in RPBE. Of 5 differences over 0.3 eV between those cases, r²SCAN+rVV10 had the right sign in 3, and was off by 0.45 eV (55%) on average. One reference was measured in supercritical CO₂, and one is our slope through two measured rates. No barrier of a metal precursor, or on a nitride, was checked. As a rough test of energies, one molecule's ligand exchanges in r²SCAN+rVV10 released this share of a whole cycle's measured heat, which includes the film's condensation: 72% for Al₂O₃. These checks, and any counts of repeated searches, are from calculations in our DFT code, another code. On our DFT code's structures for 81 cases, VASP's barriers and energies differed from that code's by a mean 0.016 eV in r²SCAN+rVV10 (1.4% of their mean size), by 0.009 eV or less in HSE06-D3(BJ) and RPBE (under 1%), and by 0.031 eV in rev-vdW-DF2 (3%). In the 38 quickest of 64 cases that were repeated whole, r²SCAN+rVV10's values differed by a median 0.013 eV (1%). But three of those searches ended with another path or site, and had values up to fourfold, or 1.5 eV, apart. RPBE has no dispersion term, so can put a state that dispersion binds, as it does a large adsorbed molecule, far too high. The methods' agreement is therefore also counted without it. A value “on a cluster” is a hybrid's on the slab, corrected to the named method on a cluster that is cut from it, and so isn't independent of that hybrid's."], "members": [{"member": "NEtMe", "note": "Its own record lists a doubt. Its step draws two distant sites together, and its energies may be far lower at a closer pair. Its first exchange was kept to paired silanols, and so may be at another site than that exchange's own record has. It lies at whichever site of one amorphous patch its own search chose, so a difference from another member can be that of their sites.", "r²SCAN+rVV10": 0.99, "HSE06-D3(BJ)": 0.91, "rev-vdW-DF2": 0.93, "RPBE": 0.6, "ωB97M-V on a cluster": 0.95}, {"member": "OEt", "note": "Its own record lists a doubt. Its step draws two distant sites together, and its energies may be far lower at a closer pair. Its first exchange was kept to paired silanols, and so may be at another site than that exchange's own record has. It lies at whichever site of one amorphous patch its own search chose, so a difference from another member can be that of their sites.", "r²SCAN+rVV10": 1.15, "CCSD(T) on a cluster": 1.16, "HSE06-D3(BJ)": 1.17, "rev-vdW-DF2": 1.12, "RPBE": 1.12, "ωB97M-V on a cluster": 1.11}, {"member": "OMe", "note": "Its first exchange was kept to paired silanols, and so may be at another site than that exchange's own record has. It lies at whichever site of one amorphous patch its own search chose, so a difference from another member can be that of their sites.", "r²SCAN+rVV10": 0.82, "CCSD(T) on a cluster": 0.82, "HSE06-D3(BJ)": 0.75, "rev-vdW-DF2": 0.73, "RPBE": 0.58, "ωB97M-V on a cluster": 0.75}, {"member": "OtBu", "note": "Its first exchange was kept to paired silanols, and so may be at another site than that exchange's own record has. It lies at whichever site of one amorphous patch its own search chose, so a difference from another member can be that of their sites.", "r²SCAN+rVV10": 1.02, "HSE06-D3(BJ)": 1.13, "rev-vdW-DF2": 1.05, "RPBE": 0.9, "ωB97M-V on a cluster": 1.1}], "agreement": {"margin": 0.03, "all methods but RPBE and ωB97M-V on a cluster and CCSD(T) on a cluster": {"on_each_member's_sign": {"agree": 4, "disagree": 0}, "on_each_pair's_order": {"agree": 5, "disagree": 0, "too_close_to_tell": 1}}, "all methods": {"on_each_member's_sign": {"agree": 4, "disagree": 0}, "on_each_pair's_order": {"agree": 3, "disagree": 0, "too_close_to_tell": 3}}, "HSE06-D3(BJ) against r²SCAN+rVV10": {"on_each_member's_sign": {"agree": 4, "disagree": 0}, "on_each_pair's_order": {"agree": 5, "disagree": 0, "too_close_to_tell": 1}, "mean_difference": -0.005, "mean_absolute_difference_as_percent_of_the_mean_size": 7.0, "mean_absolute_difference_in_changes_between_members_as_percent_of_their_mean_size": 64.7}, "rev-vdW-DF2 against r²SCAN+rVV10": {"on_each_member's_sign": {"agree": 4, "disagree": 0}, "on_each_pair's_order": {"agree": 5, "disagree": 0, "too_close_to_tell": 1}, "mean_difference": -0.0375, "mean_absolute_difference_as_percent_of_the_mean_size": 5.3, "mean_absolute_difference_in_changes_between_members_as_percent_of_their_mean_size": 38.2}, "RPBE against r²SCAN+rVV10": {"on_each_member's_sign": {"agree": 4, "disagree": 0}, "on_each_pair's_order": {"agree": 4, "disagree": 0, "too_close_to_tell": 2}, "mean_difference": -0.195, "mean_absolute_difference_as_percent_of_the_mean_size": 19.6, "mean_absolute_difference_in_changes_between_members_as_percent_of_their_mean_size": 117.6}, "ωB97M-V on a cluster against r²SCAN+rVV10": {"on_each_member's_sign": {"agree": 4, "disagree": 0}, "on_each_pair's_order": {"agree": 4, "disagree": 0, "too_close_to_tell": 2}, "mean_difference": -0.0175, "mean_absolute_difference_as_percent_of_the_mean_size": 5.8, "mean_absolute_difference_in_changes_between_members_as_percent_of_their_mean_size": 44.1}, "CCSD(T) on a cluster against r²SCAN+rVV10": {"on_each_member's_sign": {"agree": 2, "disagree": 0}, "on_each_pair's_order": {"agree": 1, "disagree": 0}, "mean_difference": 0.005, "mean_absolute_difference_as_percent_of_the_mean_size": 0.5, "mean_absolute_difference_in_changes_between_members_as_percent_of_their_mean_size": 3.0}}}, {"quantity": "the reaction energy, in eV", "methods_and_checks": ["Plane-wave PAW DFT on slabs in VASP 6.6.1, with no zero-point terms. A learned potential proposed the structures, r²SCAN+rVV10 converged them, and any other method is a single point on those. This sort of step missed our check against measurements. Against 4 measured apparent activation energies, of silanes with silica's OH and of water with Al–CH₃, with zero-point terms added, r²SCAN+rVV10 was off by 0.27 eV on average (31% of their mean size), and too low in 2. On the same structures the error was 0.26 eV (30%) in HSE06-D3(BJ), 0.28 eV (33%) in rev-vdW-DF2, 0.48 eV (56%) in RPBE. Of 5 differences over 0.3 eV between those cases, r²SCAN+rVV10 had the right sign in 3, and was off by 0.45 eV (55%) on average. One reference was measured in supercritical CO₂, and one is our slope through two measured rates. No barrier of a metal precursor, or on a nitride, was checked. As a rough test of energies, one molecule's ligand exchanges in r²SCAN+rVV10 released this share of a whole cycle's measured heat, which includes the film's condensation: 72% for Al₂O₃. These checks, and any counts of repeated searches, are from calculations in our DFT code, another code. On our DFT code's structures for 81 cases, VASP's barriers and energies differed from that code's by a mean 0.016 eV in r²SCAN+rVV10 (1.4% of their mean size), by 0.009 eV or less in HSE06-D3(BJ) and RPBE (under 1%), and by 0.031 eV in rev-vdW-DF2 (3%). In the 38 quickest of 64 cases that were repeated whole, r²SCAN+rVV10's values differed by a median 0.013 eV (1%). But three of those searches ended with another path or site, and had values up to fourfold, or 1.5 eV, apart. RPBE has no dispersion term, so can put a state that dispersion binds, as it does a large adsorbed molecule, far too high. The methods' agreement is therefore also counted without it. A value “on a cluster” is a hybrid's on the slab, corrected to the named method on a cluster that is cut from it, and so isn't independent of that hybrid's."], "members": [{"member": "NEtMe", "note": "Its own record lists a doubt. Its step draws two distant sites together, and its energies may be far lower at a closer pair. Its first exchange was kept to paired silanols, and so may be at another site than that exchange's own record has. It lies at whichever site of one amorphous patch its own search chose, so a difference from another member can be that of their sites.", "r²SCAN+rVV10": 0.04, "HSE06-D3(BJ)": 0.04, "rev-vdW-DF2": 0.1, "RPBE": -0.8}, {"member": "OEt", "note": "Its own record lists a doubt. Its step draws two distant sites together, and its energies may be far lower at a closer pair. Its first exchange was kept to paired silanols, and so may be at another site than that exchange's own record has. It lies at whichever site of one amorphous patch its own search chose, so a difference from another member can be that of their sites.", "r²SCAN+rVV10": 0.83, "HSE06-D3(BJ)": 0.92, "rev-vdW-DF2": 0.89, "RPBE": 0.36}, {"member": "OMe", "note": "Its first exchange was kept to paired silanols, and so may be at another site than that exchange's own record has. It lies at whichever site of one amorphous patch its own search chose, so a difference from another member can be that of their sites.", "r²SCAN+rVV10": 0.68, "CCSD(T) on a cluster": 0.73, "HSE06-D3(BJ)": 0.75, "rev-vdW-DF2": 0.73, "RPBE": 0.44, "ωB97M-V on a cluster": 0.73}, {"member": "OtBu", "note": "Its first exchange was kept to paired silanols, and so may be at another site than that exchange's own record has. It lies at whichever site of one amorphous patch its own search chose, so a difference from another member can be that of their sites.", "r²SCAN+rVV10": 1.02, "HSE06-D3(BJ)": 1.13, "rev-vdW-DF2": 1.05, "RPBE": 0.28, "ωB97M-V on a cluster": 1.1}], "agreement": {"margin": 0.03, "all methods but RPBE and CCSD(T) on a cluster and ωB97M-V on a cluster": {"on_each_member's_sign": {"agree": 4, "disagree": 0}, "on_each_pair's_order": {"agree": 6, "disagree": 0}}, "all methods": {"on_each_member's_sign": {"agree": 3, "disagree": 1}, "on_each_pair's_order": {"agree": 3, "disagree": 3}}, "HSE06-D3(BJ) against r²SCAN+rVV10": {"on_each_member's_sign": {"agree": 4, "disagree": 0}, "on_each_pair's_order": {"agree": 6, "disagree": 0}, "mean_difference": 0.0675, "mean_absolute_difference_as_percent_of_the_mean_size": 10.5, "mean_absolute_difference_in_changes_between_members_as_percent_of_their_mean_size": 11.3}, "rev-vdW-DF2 against r²SCAN+rVV10": {"on_each_member's_sign": {"agree": 4, "disagree": 0}, "on_each_pair's_order": {"agree": 6, "disagree": 0}, "mean_difference": 0.05, "mean_absolute_difference_as_percent_of_the_mean_size": 7.8, "mean_absolute_difference_in_changes_between_members_as_percent_of_their_mean_size": 3.2}, "RPBE against r²SCAN+rVV10": {"on_each_member's_sign": {"agree": 3, "disagree": 1}, "on_each_pair's_order": {"agree": 3, "disagree": 3}, "mean_difference": -0.573, "mean_absolute_difference_as_percent_of_the_mean_size": 89.1, "mean_absolute_difference_in_changes_between_members_as_percent_of_their_mean_size": 67.0}, "ωB97M-V on a cluster against r²SCAN+rVV10": {"on_each_member's_sign": {"agree": 2, "disagree": 0}, "on_each_pair's_order": {"agree": 1, "disagree": 0}, "mean_difference": 0.065, "mean_absolute_difference_as_percent_of_the_mean_size": 7.6, "mean_absolute_difference_in_changes_between_members_as_percent_of_their_mean_size": 8.8}}}]}